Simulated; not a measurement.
{"formula": "MoSeS", "space_group": "R3m", "property": "large polarons", "method": {"name": "r²SCAN+rVV10, by Fröhlich's model and Feynman's solution of it, from the band masses, the Born charges and the vibrations at Γ, with the response to a field in r²SCAN", "program": "dft", "known_error": "In our tests on six simple semiconductors and halides, the electrons' coupling lay within 20% of the value that follows from measurements in five (listed by Devreese, arXiv:cond-mat/0004497) and was half of it in CuCl (whose measured phonon we took from memory), and holes, edges of d or f bands and compounds of Pb, Bi or Po weren't tested."}, "notes": ["Spin–orbit coupling is left out. Where the edge is made of the p, d or f levels of Se, it can change a mass severalfold, and the other values change with the mass.", "Masses are in electron masses, at the polar phonons' energy from each band edge, and α is the Fröhlich coupling. The model leaves out short-range forces, which can trap a carrier whatever its α.", "Here k is in the reciprocal vectors of the cell that is given."], "caution": "Some of these results are doubtful; see the notes after them.", "values": {"electron_frohlich_coupling": 0.023, "electron_polaron_binding_meV": 0.78, "electron_polaron_mass_m_e": 0.65, "hole_frohlich_coupling": 0.025, "hole_polaron_binding_meV": 0.88, "hole_polaron_mass_m_e": 0.82, "mean_longitudinal_polar_phonon_meV": 35}, "structure": {"cell": {"a": 3.24, "c": 19.014}, "sites": [["Mo", "3a", 0, 0, 0], ["Se", "3a", 0, 0, 0.4223], ["S", "3a", 0, 0, 0.2534]], "relaxed_in": "r²SCAN+rVV10", "starting_structure": "a calculated one from the Open Quantum Materials Database"}, "ground_state": {"method": "r²SCAN+rVV10", "program": "dft", "energy_above_hull_meV_per_atom": 7, "magnetic_order": "none"}, "notes_on_the_results": {"notes": ["ε∞ is 12.62 and ε₀ is 12.9, and 1/ε∞ − 1/ε₀, as a mean over directions, is 0.00140. The longitudinal polar modes that screen most lie between 26 and 44 meV.", "Electrons, at a point near k = (0.18, 0.18, 0): the conductivity mass is 0.65, and α uses ⟨√m⟩² = 0.66. Summed over the polar modes, α is 0.02, and with a mean phonon of 35 meV the length √(ħ/2mω) is 13.0 Å. The polaron is bound by 0.78 meV, and its mass is 0.65.", "Holes, at the zone-boundary point k = (0, 0, 1.5): the conductivity mass is 0.82, and α uses ⟨√m⟩² = 0.82. Summed over the polar modes, α is 0.03, and with a mean phonon of 35 meV the length √(ħ/2mω) is 11.6 Å. The polaron is bound by 0.88 meV, and its mass is 0.82.", "With so narrow a calculated gap, ε∞ and a light band's mass can be far off, and the polarons' values with them.", "The remaining notes are on the crystal's structure and ground state.", "At its size, the gap in r²SCAN+rVV10 is typically 20 to 40% too narrow, by our tests, and can be under half the real one."]}, "run_times": {"this_property": ["r²SCAN+rVV10 finite-difference Γ-point phonons with their ground state (3 atoms, 338 k-points): 30 s on 4 vCPUs (AMD EPYC).", "r²SCAN DFPT permittivity and Born charges with their ground state (3 atoms, 338 k-points, further k-points of its own for the field's response): 17 s on 4 vCPUs (AMD EPYC).", "r²SCAN+rVV10 single point with band energies, 6 runs (3 atoms, 400 k-points): from 5 s (bands at 1 k-point) to 9 s (bands at 197 k-points) on 4 vCPUs (AMD EPYC), summing to 36 s.", "Together these used 5.5 vCPU-minutes."]}}